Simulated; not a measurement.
{"formula": "MgGaTiO4", "space_group": "P4_122", "property": "Bader charges", "method": {"name": "r²SCAN+U (U = 1.4 eV on Ti), with Bader's analysis of the density", "program": "our DFT code", "known_error": "In our tests on over 100 crystals, our DFT code's and VASP's mean charges of an element differed by 0.01 e in the median, and by about 0.3 e at most, in perchlorates, where our DFT code's match a calculation with all the electrons."}, "notes": ["A Bader charge is not an oxidation state: in a salt it's usually smaller, and in an alloy it also counts how the atoms share the space.", "Our own script averages the atoms' charges, and gives any maximum of the density on a bond between two like atoms of a non-metal or metalloid to those atoms.", "The remaining notes are on the crystal's structure and ground state.", "r²SCAN+U can choose the wrong magnetic order, or give one to a crystal that really has none.", "A U can give moments to a compound with one d electron that really has none, as it does the metal SrVO₃, and VO₂, whose ions really pair."], "structure": {"cell": {"a": 5.931, "c": 8.414}, "sites": [["Mg", "4a", 0, 0.2449, 0], ["Ga", "4c", 0.2478, 0.2478, 0.375], ["Ti", "4b", 0.5, 0.2456, 0], ["O", "8d", 0.0091, 0.2544, 0.7528], ["O", "8d", 0.2543, 0.4941, 0.9954]], "relaxed_in": "r²SCAN+U (U = 1.4 eV on Ti)", "starting_structure": "a calculated one from the Open Quantum Materials Database"}, "values": {"mean_charges_e": {"Mg": 1.75, "Ga": 1.92, "Ti": 2.05, "O": -1.43}, "mean_basin_volumes_Å3": {"Mg": 4.5, "Ga": 8.9, "Ti": 7.8, "O": 13.2}}, "ground_state": {"method": "r²SCAN+U", "program": "our DFT code", "energy_above_hull_meV_per_atom": 30, "magnetic_order": "antiferromagnetic"}, "run_times": {"this_property": ["Our DFT code, r²SCAN+U single point with Bader charges (28 atoms, 150 k-points, spin-polarised): 74 s on 16 vCPUs (AMD EPYC)."]}}